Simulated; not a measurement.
{"formula": "AgNiO2", "space_group": "R-3m", "property": "Bader charges", "method": {"name": "r²SCAN+U (U = 2.4 eV on Ni), with Bader's analysis of the density", "program": "our DFT code", "known_error": "In our tests on over 100 crystals, our DFT code's and VASP's mean charges of an element differed by 0.01 e in the median, and by about 0.3 e at most, in perchlorates, where our DFT code's match a calculation with all the electrons."}, "notes": ["A Bader charge is not an oxidation state: in a salt it's usually smaller, and in an alloy it also counts how the atoms share the space.", "Our own script averages the atoms' charges, and gives any maximum of the density on a bond between two like atoms of a non-metal or metalloid to those atoms.", "Electrons between the atoms, as in an electride, count as an atom's unless the density has a maximum there.", "The remaining notes are on the crystal's structure and ground state.", "r²SCAN+U can choose the wrong magnetic order, or give one to a crystal that really has none."], "caution": "The crystal's structure or ground state is in some doubt; see the notes after the results.", "values": {"mean_charges_e": {"Ag": 0.56, "Ni": 1.43, "O": -1.0}, "mean_basin_volumes_Å3": {"Ag": 17.1, "Ni": 7.7, "O": 10.6}}, "structure": {"cell": {"a": 2.946, "c": 18.313}, "sites": [["Ag", "3a", 0, 0, 0], ["Ni", "3b", 0, 0, 0.5], ["O", "6c", 0, 0, 0.1124]], "relaxed_in": "r²SCAN+U (U = 2.4 eV on Ni)", "starting_structure": "a measured one from the Crystallography Open Database"}, "ground_state": {"method": "r²SCAN+U", "program": "our DFT code", "energy_above_hull_meV_per_atom": 0, "magnetic_order": "ferromagnetic"}, "notes_on_the_results": {"notes": ["The remaining notes are on the crystal's structure and ground state.", "The crystal comes out as a metal with its U, which suits insulators: a U favours moments, and an order of charges or orbitals that would open a gap can be missed."]}, "run_times": {"this_property": ["Our DFT code, r²SCAN+U single point with Bader charges (4 atoms, 5,776 k-points, spin-polarised): 17 s on 16 vCPUs (AMD EPYC)."]}}